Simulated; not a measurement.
{"material": "amorphous Sc₁O₀.₉₁N₀.₃₉ on Ge", "family": "amorphous insulators on silicon, germanium and other cubic channels", "design": {"channel": "Ge", "host": "Sc", "guest": null, "share": 0.4, "nitrogen": 0.3}, "what": "one periodic stack of amorphous Sc₁O₀.₉₁N₀.₃₉ and Ge(001), with two interfaces", "formula": "Sc59Ge88N27O64", "method": "A stack is periodic, with two abrupt interfaces on Ge(001), and has no native oxide, interlayer, hydrogen or fixed charge. The insulator has just enough extra anions to take the electrons of the faces' cut bonds. The insulator was melted and quenched between the faces by the learned potential PET-MAD, with every mass set to 25 u, under restraints that keep the channel whole, its back bonds free of anions, the anions apart and the film unpolarised. Then r²SCAN relaxed it for up to about eight steps at one k-point, with the channel's inner planes held, and lined up the two sides by the potentials at their atoms. The insulator's edges are medians over 6 cells of the glass alone, which PET-MAD quenched and r²SCAN relaxed. They are from PBE0 with 1/ε∞ of exact exchange, in one snapshot of PET-MAD's zero-point and 300 K vibrations. The channel's edges are HSE06's at r²SCAN's lattice, with the valence edge raised as spin–orbit coupling raises r²SCAN's. The code is our DFT code, but for the channel's lattice and spin–orbit shift and the glass's ε∞, which are VASP's.", "check_against_measurements": {"summary": "This method failed its check, against internal photoemission from one group on 12 channels and photoemission from seven groups on silicon. Between channels, a change in the insulator's conduction edge over the channel's valence edge was 0.68 eV off (root mean square), where 0.5 was allowed and predicting no change gives 0.70. A change of insulator was 0.69 eV off for electrons, against 0.64, and 0.87 for holes, against 0.92. Without silica, both were about twice as far off as predicting no change. Against internal photoemission, the conduction edges of insulators other than silica lay 0.5 eV too low on silicon, on average, and 0.5 eV too high on germanium. Barriers for holes were 0.7 eV too high on average, and Al₂O₃'s and HfO₂'s on silicon 0.9 to 2.3 eV too high. Nine of the alloy channels weren't compared, SiGe among them. The channel's gap, which the barrier for electrons subtracts, is unchecked, as are the density, the permittivity and the bonds.", "properties": {}}, "caveats": ["The potential feels no long-range field, and it sets where the ions near the interface end up, and so the interface's dipole. Melting eight pairs again in r²SCAN moved their mean barriers by up to 0.7 eV, and the standard errors leave that out.", "A stack has a gap if r²SCAN gives it over 0.3 eV at its one k-point. The others are averaged in, and the mean is unsound if they are the majority.", "By our own rule, a cell is partly crystallised if its cations' strongest Bragg peak is over half a perfect crystal's. Glassy ones have 0.15 to 0.4 of it, and some lie between.", "The hybrid's gaps of these glasses can miss those of real films by about 2 eV either way. Silica's is 9.9 eV against a measured 8.9 (Afanas'ev and Stesmans, 2000)."], "this_stack": {"electron_barrier_ev": 1.746, "hole_barrier_ev": 1.605, "r2scan_gap_at_one_k_point_ev": 0.558}, "mean_of_all_stacks": {"electron_barrier_ev": 1.969, "hole_barrier_ev": 1.381, "percent_with_a_gap": 60.0}, "partly_crystallised": false, "strongest_bragg_peak_of_the_cations": 0.204, "mean_atom_of_the_channel_faces": {"bonds_to_insulator_anions": 1.812, "bonds_to_insulator_cations": 0.125, "bonds_along_the_face": 0.125, "share_with_under_four_bonds": 0.062}, "largest_force_left_ev_angstrom": 0.818, "quench_ps": 13.8, "structure_from_learned_potential": {"lattice_angstrom": [[11.361, 0.0, 0.0], [0.0, 11.361, 0.0], [0.0, 0.0, 31.268]], "sites_fractional": [["Ge", 0.9868, 0.0179, 0.4543], ["Ge", 0.2999, 0.2842, 0.4584], ["Ge", 0.9836, 0.4968, 0.4511], ["Ge", 0.2797, 0.7686, 0.4636], ["Ge", 0.4899, 0.9825, 0.4546], ["Ge", 0.7873, 0.2881, 0.4487], ["Ge", 0.4589, 0.4516, 0.4539], ["Ge", 0.7875, 0.7862, 0.4718], ["Ge", 0.1338, 0.376, 0.4128], ["Ge", 0.383, 0.1302, 0.41], ["Ge", 0.1268, 0.8788, 0.4153], ["Ge", 0.381, 0.6268, 0.4131], ["Ge", 0.6248, 0.3825, 0.4084], ["Ge", 0.8766, 0.1342, 0.4034], ["Ge", 0.639, 0.8641, 0.4151], ["Ge", 0.8694, 0.6452, 0.4118], ["Ge", 0.0106, 0.2566, 0.363], ["Ge", 0.2514, 0.0024, 0.3664], ["Ge", 0.005, 0.7544, 0.3657], ["Ge", 0.2518, 0.5044, 0.3656], ["Ge", 0.5051, 0.2512, 0.3632], ["Ge", 0.7455, 0.999, 0.3648], ["Ge", 0.5075, 0.7517, 0.3661], ["Ge", 0.7533, 0.5113, 0.3648], ["Ge", 0.125, 0.125, 0.3179], ["Ge", 0.375, 0.375, 0.3179], ["Ge", 0.125, 0.625, 0.3179], ["Ge", 0.375, 0.875, 0.3179], ["Ge", 0.625, 0.125, 0.3179], ["Ge", 0.875, 0.375, 0.3179], ["Ge", 0.625, 0.625, 0.3179], ["Ge", 0.875, 0.875, 0.3179], ["Ge", 0.0, 0.0, 0.2725], ["Ge", 0.25, 0.25, 0.2725], ["Ge", 0.0, 0.5, 0.2725], ["Ge", 0.25, 0.75, 0.2725], ["Ge", 0.5, 0.0, 0.2725], ["Ge", 0.75, 0.25, 0.2725], ["Ge", 0.5, 0.5, 0.2725], ["Ge", 0.75, 0.75, 0.2725], ["Ge", 0.125, 0.375, 0.2271], ["Ge", 0.375, 0.125, 0.2271], ["Ge", 0.125, 0.875, 0.2271], ["Ge", 0.375, 0.625, 0.2271], ["Ge", 0.625, 0.375, 0.2271], ["Ge", 0.875, 0.125, 0.2271], ["Ge", 0.625, 0.875, 0.2271], ["Ge", 0.875, 0.625, 0.2271], ["Ge", 0.0, 0.25, 0.1817], ["Ge", 0.25, 0.0, 0.1817], ["Ge", 0.0, 0.75, 0.1817], ["Ge", 0.25, 0.5, 0.1817], ["Ge", 0.5, 0.25, 0.1817], ["Ge", 0.75, 0.0, 0.1817], ["Ge", 0.5, 0.75, 0.1817], ["Ge", 0.75, 0.5, 0.1817], ["Ge", 0.125, 0.125, 0.1362], ["Ge", 0.375, 0.375, 0.1362], ["Ge", 0.125, 0.625, 0.1362], ["Ge", 0.375, 0.875, 0.1362], ["Ge", 0.625, 0.125, 0.1362], ["Ge", 0.875, 0.375, 0.1362], ["Ge", 0.625, 0.625, 0.1362], ["Ge", 0.875, 0.875, 0.1362], ["Ge", 0.0045, 0.9997, 0.0889], ["Ge", 0.2462, 0.2528, 0.085], ["Ge", 0.0031, 0.4974, 0.0886], ["Ge", 0.2556, 0.7412, 0.0884], ["Ge", 0.4973, 0.0019, 0.0929], ["Ge", 0.7485, 0.2525, 0.0895], ["Ge", 0.5029, 0.4956, 0.0883], ["Ge", 0.7536, 0.7437, 0.0917], ["Ge", 0.1069, 0.3752, 0.0343], ["Ge", 0.3793, 0.1167, 0.0431], ["Ge", 0.1288, 0.8662, 0.0432], ["Ge", 0.3892, 0.6233, 0.0397], ["Ge", 0.6219, 0.3688, 0.0392], ["Ge", 0.8835, 0.1361, 0.0455], ["Ge", 0.6306, 0.8785, 0.0524], ["Ge", 0.8789, 0.6242, 0.0438], ["Ge", 0.9449, 0.2726, 0.9838], ["Ge", 0.2687, 0.9722, 0.9977], ["Ge", 0.9736, 0.7725, 0.9953], ["Ge", 0.2535, 0.5002, 0.993], ["Ge", 0.5467, 0.187, 0.9962], ["Ge", 0.7592, 0.9954, 0.0083], ["Ge", 0.5038, 0.7896, 0.9989], ["Ge", 0.7676, 0.4879, 0.9976], ["O", 0.7038, 0.5451, 0.8494], ["Sc", 0.762, 0.1693, 0.9196], ["O", 0.0701, 0.5766, 0.4872], ["Sc", 0.4681, 0.3717, 0.6527], ["N", 0.8586, 0.8893, 0.9763], ["Sc", 0.3155, 0.0573, 0.6188], ["N", 0.7445, 0.8619, 0.7084], ["O", 0.2223, 0.798, 0.8949], ["Sc", 0.2737, 0.5926, 0.6267], ["O", 0.3622, 0.2447, 0.6143], ["O", 0.7874, 0.0788, 0.6606], ["Sc", 0.5852, 0.7043, 0.8697], ["N", 0.852, 0.3772, 0.6707], ["Sc", 0.3587, 0.4639, 0.906], ["N", 0.4092, 0.477, 0.5997], ["Sc", 0.6381, 0.5395, 0.787], ["N", 0.0382, 0.8553, 0.746], ["Sc", 0.3647, 0.822, 0.6771], ["N", 0.5936, 0.9453, 0.7981], ["Sc", 0.9051, 0.7599, 0.7134], ["O", 0.8457, 0.116, 0.5641], ["Sc", 0.2058, 0.0713, 0.5285], ["Sc", 0.6341, 0.8059, 0.7609], ["Sc", 0.5188, 0.1012, 0.7748], ["Sc", 0.9673, 0.44, 0.609], ["O", 0.8469, 0.0437, 0.8885], ["O", 0.9935, 0.2474, 0.6207], ["Sc", 0.9819, 0.7347, 0.6073], ["Sc", 0.2887, 0.2066, 0.9323], ["Sc", 0.8501, 0.6685, 0.8325], ["Sc", 0.1825, 0.3027, 0.5972], ["O", 0.2632, 0.5975, 0.9459], ["N", 0.2706, 0.6544, 0.6901], ["N", 0.2981, 0.2343, 0.5132], ["O", 0.0496, 0.9734, 0.8772], ["O", 0.1132, 0.9125, 0.5455], ["O", 0.1191, 0.0705, 0.7987], ["Sc", 0.8885, 0.4929, 0.7258], ["O", 0.2917, 0.7616, 0.7992], ["O", 0.1705, 0.1736, 0.8822], ["N", 0.9534, 0.1765, 0.9373], ["Sc", 0.0157, 0.9153, 0.8077], ["Sc", 0.7898, 0.0258, 0.7361], ["O", 0.7365, 0.5844, 0.9514], ["O", 0.7471, 0.2343, 0.5009], ["O", 0.2046, 0.5361, 0.8579], ["Sc", 0.9462, 0.9712, 0.5405], ["O", 0.3549, 0.0261, 0.8022], ["N", 0.3905, 0.8838, 0.9704], ["O", 0.7656, 0.6751, 0.776], ["Sc", 0.5082, 0.0006, 0.9224], ["O", 0.9833, 0.7191, 0.9397], ["O", 0.0652, 0.3907, 0.5567], ["O", 0.6176, 0.0815, 0.8822], ["Sc", 0.3451, 0.6053, 0.8167], ["N", 0.7491, 0.7872, 0.8732], ["O", 0.5321, 0.7022, 0.8096], ["N", 0.8822, 0.9153, 0.4812], ["Sc", 0.0353, 0.2077, 0.7692], ["O", 0.8543, 0.9841, 0.7992], ["Sc", 0.7714, 0.7567, 0.9369], ["Sc", 0.1624, 0.4936, 0.7097], ["N", 0.3028, 0.4633, 0.5725], ["O", 0.3851, 0.7339, 0.6066], ["N", 0.5668, 0.5228, 0.6725], ["Sc", 0.5986, 0.0905, 0.6638], ["O", 0.3535, 0.9689, 0.5668], ["O", 0.5091, 0.4652, 0.5102], ["Sc", 0.4303, 0.8716, 0.8172], ["O", 0.298, 0.3742, 0.9605], ["O", 0.5588, 0.0379, 0.5001], ["Sc", 0.3642, 0.7432, 0.9229], ["Sc", 0.1017, 0.6767, 0.8874], ["Sc", 0.6599, 0.1144, 0.5413], ["O", 0.5872, 0.2702, 0.5595], ["Sc", 0.2404, 0.8197, 0.5738], ["O", 0.3598, 0.9044, 0.4737], ["N", 0.7264, 0.2976, 0.8733], ["N", 0.5032, 0.7499, 0.7171], ["O", 0.2185, 0.5469, 0.7717], ["Sc", 0.7939, 0.9096, 0.6378], ["O", 0.1752, 0.1306, 0.5858], ["O", 0.4697, 0.8506, 0.8801], ["O", 0.6296, 0.0276, 0.5972], ["O", 0.352, 0.3054, 0.8797], ["O", 0.3672, 0.0705, 0.8896], ["Sc", 0.7289, 0.4963, 0.641], ["O", 0.4549, 0.9757, 0.652], ["Sc", 0.9371, 0.2594, 0.5288], ["Sc", 0.25, 0.0551, 0.7495], ["N", 0.8214, 0.3648, 0.9642], ["O", 0.5344, 0.415, 0.9098], ["O", 0.22, 0.9102, 0.6373], ["Sc", 0.7298, 0.9635, 0.847], ["N", 0.0443, 0.3758, 0.739], ["O", 0.797, 0.6127, 0.6875], ["O", 0.1275, 0.4223, 0.6478], ["Sc", 0.1084, 0.446, 0.8089], ["O", 0.2252, 0.2981, 0.7945], ["Sc", 0.0087, 0.2703, 0.6848], ["O", 0.0099, 0.7482, 0.8395], ["N", 0.0325, 0.1131, 0.5004], ["N", 0.1396, 0.6629, 0.5897], ["Sc", 0.0961, 0.9377, 0.6854], ["O", 0.0264, 0.6155, 0.7213], ["O", 0.6506, 0.5425, 0.5739], ["O", 0.8638, 0.8381, 0.5752], ["O", 0.471, 0.1863, 0.9449], ["O", 0.8217, 0.3593, 0.5771], ["N", 0.9594, 0.8443, 0.6579], ["O", 0.9779, 0.2768, 0.8245], ["O", 0.1162, 0.1179, 0.7072], ["N", 0.656, 0.0781, 0.9722], ["Sc", 0.432, 0.5788, 0.715], ["Sc", 0.4164, 0.321, 0.5542], ["Sc", 0.9799, 0.9963, 0.9379], ["Sc", 0.2164, 0.9776, 0.8955], ["O", 0.4604, 0.4956, 0.7767], ["Sc", 0.7014, 0.4462, 0.9081], ["Sc", 0.475, 0.6078, 0.557], ["O", 0.9462, 0.5128, 0.8289], ["O", 0.2838, 0.7025, 0.5166], ["O", 0.565, 0.7562, 0.5447], ["O", 0.8736, 0.5929, 0.6038], ["Sc", 0.2971, 0.179, 0.8365], ["N", 0.8865, 0.3898, 0.4785], ["O", 0.5854, 0.7702, 0.9483], ["Sc", 0.002, 0.1526, 0.8702], ["Sc", 0.1781, 0.7337, 0.7472], ["Sc", 0.167, 0.5557, 0.5382], ["Sc", 0.8179, 0.2146, 0.6192], ["Sc", 0.5359, 0.2538, 0.8758], ["O", 0.3827, 0.1681, 0.7353], ["O", 0.625, 0.2674, 0.6544], ["Sc", 0.686, 0.3977, 0.5369], ["O", 0.4248, 0.6165, 0.8803], ["O", 0.3482, 0.4095, 0.7023], ["N", 0.7502, 0.4099, 0.7651], ["Sc", 0.8265, 0.3754, 0.8246], ["N", 0.1791, 0.0376, 0.9552], ["O", 0.2592, 0.8992, 0.7209], ["O", 0.475, 0.2418, 0.8126], ["Sc", 0.7343, 0.2811, 0.7162], ["Sc", 0.5228, 0.8798, 0.5911], ["N", 0.6616, 0.7883, 0.6214], ["Sc", 0.3737, 0.3327, 0.7612], ["O", 0.8899, 0.1828, 0.7316], ["Sc", 0.7254, 0.7105, 0.5684], ["Sc", 0.6441, 0.7106, 0.6782], ["N", 0.643, 0.128, 0.7287]]}, "structure_after_r2scan": {"lattice_angstrom": [[11.361, 0.0, 0.0], [0.0, 11.361, 0.0], [0.0, 0.0, 31.268]], "sites_fractional": [["Ge", 0.9778, 0.0187, 0.4551], ["Ge", 0.2966, 0.2811, 0.4584], ["Ge", 0.9786, 0.4912, 0.4509], ["Ge", 0.2738, 0.7634, 0.4633], ["Ge", 0.4897, 0.9742, 0.4565], ["Ge", 0.7772, 0.2871, 0.45], ["Ge", 0.4508, 0.4487, 0.4543], ["Ge", 0.7857, 0.7821, 0.4749], ["Ge", 0.1306, 0.3725, 0.4105], ["Ge", 0.3818, 0.125, 0.4097], ["Ge", 0.1226, 0.8812, 0.417], ["Ge", 0.3759, 0.6231, 0.4133], ["Ge", 0.6198, 0.383, 0.4092], ["Ge", 0.8693, 0.1346, 0.4043], ["Ge", 0.6386, 0.8598, 0.4125], ["Ge", 0.8649, 0.6418, 0.4095], ["Ge", 0.0054, 0.2534, 0.3629], ["Ge", 0.2495, 0.9989, 0.3667], ["Ge", 0.0037, 0.7544, 0.3661], ["Ge", 0.2494, 0.5024, 0.3649], ["Ge", 0.5035, 0.2494, 0.3635], ["Ge", 0.7447, 0.9976, 0.3643], ["Ge", 0.5031, 0.7483, 0.3658], ["Ge", 0.7498, 0.5074, 0.3643], ["Ge", 0.125, 0.125, 0.3179], ["Ge", 0.375, 0.375, 0.3179], ["Ge", 0.125, 0.625, 0.3179], ["Ge", 0.375, 0.875, 0.3179], ["Ge", 0.625, 0.125, 0.3179], ["Ge", 0.875, 0.375, 0.3179], ["Ge", 0.625, 0.625, 0.3179], ["Ge", 0.875, 0.875, 0.3179], ["Ge", 0.0, 0.0, 0.2725], ["Ge", 0.25, 0.25, 0.2725], ["Ge", 0.0, 0.5, 0.2725], ["Ge", 0.25, 0.75, 0.2725], ["Ge", 0.5, 0.0, 0.2725], ["Ge", 0.75, 0.25, 0.2725], ["Ge", 0.5, 0.5, 0.2725], ["Ge", 0.75, 0.75, 0.2725], ["Ge", 0.125, 0.375, 0.2271], ["Ge", 0.375, 0.125, 0.2271], ["Ge", 0.125, 0.875, 0.2271], ["Ge", 0.375, 0.625, 0.2271], ["Ge", 0.625, 0.375, 0.2271], ["Ge", 0.875, 0.125, 0.2271], ["Ge", 0.625, 0.875, 0.2271], ["Ge", 0.875, 0.625, 0.2271], ["Ge", 0.0, 0.25, 0.1817], ["Ge", 0.25, 0.0, 0.1817], ["Ge", 0.0, 0.75, 0.1817], ["Ge", 0.25, 0.5, 0.1817], ["Ge", 0.5, 0.25, 0.1817], ["Ge", 0.75, 0.0, 0.1817], ["Ge", 0.5, 0.75, 0.1817], ["Ge", 0.75, 0.5, 0.1817], ["Ge", 0.125, 0.125, 0.1362], ["Ge", 0.375, 0.375, 0.1362], ["Ge", 0.125, 0.625, 0.1362], ["Ge", 0.375, 0.875, 0.1362], ["Ge", 0.625, 0.125, 0.1362], ["Ge", 0.875, 0.375, 0.1362], ["Ge", 0.625, 0.625, 0.1362], ["Ge", 0.875, 0.875, 0.1362], ["Ge", 0.9992, 0.0038, 0.0898], ["Ge", 0.2442, 0.2586, 0.0864], ["Ge", 0.0011, 0.5007, 0.0889], ["Ge", 0.2438, 0.7493, 0.0893], ["Ge", 0.4999, 0.0012, 0.0944], ["Ge", 0.7442, 0.2548, 0.0897], ["Ge", 0.4966, 0.4984, 0.089], ["Ge", 0.7528, 0.7453, 0.0911], ["Ge", 0.1004, 0.3762, 0.034], ["Ge", 0.3818, 0.1237, 0.0485], ["Ge", 0.1213, 0.8795, 0.0422], ["Ge", 0.373, 0.6271, 0.0436], ["Ge", 0.6163, 0.3739, 0.0393], ["Ge", 0.8762, 0.135, 0.0457], ["Ge", 0.6279, 0.8787, 0.0512], ["Ge", 0.8808, 0.6308, 0.0425], ["Ge", 0.9305, 0.2643, 0.9836], ["Ge", 0.2736, 0.9889, 0.0035], ["Ge", 0.9626, 0.793, 0.9929], ["Ge", 0.2384, 0.5192, 0.9934], ["Ge", 0.5342, 0.1936, 0.9965], ["Ge", 0.7485, 0.0014, 0.006], ["Ge", 0.4801, 0.7876, 0.0061], ["Ge", 0.7672, 0.4873, 0.0002], ["O", 0.6895, 0.5599, 0.8513], ["Sc", 0.7469, 0.178, 0.9196], ["O", 0.0593, 0.5774, 0.4861], ["Sc", 0.4446, 0.3786, 0.655], ["N", 0.8327, 0.887, 0.973], ["Sc", 0.2938, 0.0649, 0.6186], ["N", 0.7177, 0.8697, 0.708], ["O", 0.2248, 0.8238, 0.8943], ["Sc", 0.2559, 0.6031, 0.6269], ["O", 0.3406, 0.2519, 0.6159], ["O", 0.7674, 0.0874, 0.662], ["Sc", 0.5682, 0.7141, 0.8669], ["N", 0.8312, 0.3843, 0.6715], ["Sc", 0.3378, 0.4804, 0.9034], ["N", 0.389, 0.483, 0.6009], ["Sc", 0.6213, 0.5508, 0.7859], ["N", 0.0168, 0.8669, 0.7453], ["Sc", 0.344, 0.8335, 0.6765], ["N", 0.5472, 0.9539, 0.8024], ["Sc", 0.8807, 0.7688, 0.7139], ["O", 0.8292, 0.1207, 0.5657], ["Sc", 0.1861, 0.0776, 0.5294], ["Sc", 0.5998, 0.8217, 0.7618], ["Sc", 0.4875, 0.111, 0.7729], ["Sc", 0.9457, 0.4489, 0.6097], ["O", 0.8198, 0.0522, 0.8806], ["O", 0.9755, 0.2557, 0.6219], ["Sc", 0.9604, 0.7425, 0.6069], ["Sc", 0.2715, 0.2317, 0.937], ["Sc", 0.8324, 0.6796, 0.8339], ["Sc", 0.1617, 0.3123, 0.5999], ["O", 0.2451, 0.6165, 0.9458], ["N", 0.2483, 0.668, 0.69], ["N", 0.2873, 0.235, 0.513], ["O", 0.033, 0.9826, 0.8735], ["O", 0.0932, 0.9182, 0.5462], ["O", 0.0887, 0.0868, 0.796], ["Sc", 0.8703, 0.5021, 0.7265], ["O", 0.273, 0.7834, 0.802], ["O", 0.1545, 0.1805, 0.8873], ["N", 0.9297, 0.1733, 0.9368], ["Sc", 0.9886, 0.9331, 0.8044], ["Sc", 0.7727, 0.0337, 0.7325], ["O", 0.7366, 0.5849, 0.9542], ["O", 0.7307, 0.2406, 0.5025], ["O", 0.1939, 0.553, 0.8579], ["Sc", 0.9284, 0.9759, 0.5414], ["O", 0.3216, 0.0484, 0.7981], ["N", 0.3849, 0.8921, 0.9757], ["O", 0.7442, 0.6927, 0.7787], ["Sc", 0.4827, 0.0186, 0.923], ["O", 0.9987, 0.7586, 0.9373], ["O", 0.0468, 0.3968, 0.5578], ["O", 0.5927, 0.0999, 0.8828], ["Sc", 0.3354, 0.6265, 0.8151], ["N", 0.7382, 0.8058, 0.8834], ["O", 0.5175, 0.7036, 0.8085], ["N", 0.876, 0.9121, 0.4811], ["Sc", 0.0048, 0.228, 0.773], ["O", 0.8167, 0.9793, 0.7962], ["Sc", 0.7138, 0.7557, 0.9477], ["Sc", 0.1414, 0.5092, 0.7094], ["N", 0.2843, 0.4689, 0.574], ["O", 0.3655, 0.7425, 0.6067], ["N", 0.5446, 0.53, 0.6742], ["Sc", 0.5774, 0.0992, 0.6639], ["O", 0.3315, 0.9767, 0.566], ["O", 0.4926, 0.465, 0.5111], ["Sc", 0.3835, 0.9122, 0.8307], ["O", 0.2887, 0.3977, 0.961], ["O", 0.5544, 0.0238, 0.5036], ["Sc", 0.3602, 0.7559, 0.9261], ["Sc", 0.1048, 0.6995, 0.8865], ["Sc", 0.6474, 0.1174, 0.5433], ["O", 0.5685, 0.2706, 0.5613], ["Sc", 0.2207, 0.8261, 0.5738], ["O", 0.3626, 0.8921, 0.4725], ["N", 0.7073, 0.3125, 0.8757], ["N", 0.4788, 0.7593, 0.7171], ["O", 0.2027, 0.5676, 0.7719], ["Sc", 0.7673, 0.9181, 0.636], ["O", 0.1545, 0.141, 0.5854], ["O", 0.4762, 0.8605, 0.8871], ["O", 0.6167, 0.0288, 0.5988], ["O", 0.3343, 0.314, 0.8809], ["O", 0.3462, 0.0515, 0.8807], ["Sc", 0.7057, 0.5034, 0.6427], ["O", 0.4334, 0.9862, 0.6511], ["Sc", 0.9235, 0.2644, 0.5306], ["Sc", 0.2211, 0.0731, 0.7458], ["N", 0.8122, 0.3648, 0.9663], ["O", 0.5129, 0.4312, 0.9083], ["O", 0.198, 0.9172, 0.6357], ["Sc", 0.6889, 0.9787, 0.8444], ["N", 0.0279, 0.3897, 0.7411], ["O", 0.7738, 0.6202, 0.6896], ["O", 0.1043, 0.4304, 0.6496], ["Sc", 0.095, 0.4645, 0.8082], ["O", 0.2044, 0.3155, 0.7976], ["Sc", 0.9924, 0.28, 0.6858], ["O", 0.9803, 0.7755, 0.8474], ["N", 0.0144, 0.1169, 0.5012], ["N", 0.1188, 0.6683, 0.5896], ["Sc", 0.0729, 0.9458, 0.6831], ["O", 0.0042, 0.6274, 0.7227], ["O", 0.6297, 0.5446, 0.5755], ["O", 0.8406, 0.8442, 0.5747], ["O", 0.4516, 0.1967, 0.9457], ["O", 0.8043, 0.3649, 0.5774], ["N", 0.9339, 0.8522, 0.6576], ["O", 0.9558, 0.2884, 0.8298], ["O", 0.0925, 0.126, 0.7022], ["N", 0.6414, 0.086, 0.9719], ["Sc", 0.4102, 0.5886, 0.7151], ["Sc", 0.3975, 0.3237, 0.5563], ["Sc", 0.8981, 0.9058, 0.9052], ["Sc", 0.187, 0.0005, 0.905], ["O", 0.4433, 0.5049, 0.7764], ["Sc", 0.6795, 0.4596, 0.9091], ["Sc", 0.4533, 0.6103, 0.5569], ["O", 0.931, 0.5303, 0.8286], ["O", 0.2711, 0.7029, 0.517], ["O", 0.5458, 0.7582, 0.5444], ["O", 0.8512, 0.6006, 0.6052], ["Sc", 0.2721, 0.1898, 0.8377], ["N", 0.8816, 0.3862, 0.4777], ["O", 0.5403, 0.7289, 0.9553], ["Sc", 0.9835, 0.1576, 0.8756], ["Sc", 0.1632, 0.7509, 0.7471], ["Sc", 0.1503, 0.5581, 0.539], ["Sc", 0.8017, 0.2233, 0.6205], ["Sc", 0.5182, 0.2703, 0.8745], ["O", 0.358, 0.1865, 0.7329], ["O", 0.6019, 0.2755, 0.6566], ["Sc", 0.6647, 0.3995, 0.5386], ["O", 0.4095, 0.6337, 0.8792], ["O", 0.323, 0.4237, 0.7032], ["N", 0.7348, 0.4194, 0.7671], ["Sc", 0.8103, 0.3918, 0.8273], ["N", 0.2097, 0.0767, 0.9624], ["O", 0.2372, 0.9131, 0.7196], ["O", 0.4519, 0.2513, 0.8123], ["Sc", 0.7131, 0.2893, 0.7174], ["Sc", 0.5023, 0.8844, 0.5891], ["N", 0.6381, 0.7925, 0.6212], ["Sc", 0.3504, 0.346, 0.762], ["O", 0.869, 0.1955, 0.733], ["Sc", 0.7045, 0.7119, 0.5695], ["Sc", 0.6232, 0.7207, 0.6791], ["N", 0.6219, 0.1326, 0.7298]]}, "definitions": "The barrier for holes is the channel's valence edge less the insulator's, and that for electrons is the insulator's conduction edge less the channel's. By our own rule, the glass's valence edge passes over one filled level for every 20 anions, which in oxides usually puts it 0.2 to 0.7 eV under the highest, and with nitrogen can put it further. Its conduction edge passes over up to as many empty levels that are spread over fewer than ten atoms.", "run_times": ["r²SCAN and HSE06 on the channel's crystal in our DFT code (8 atoms): 44 s on 16 vCPUs (Intel Xeon).", "melt, quench and vibrations of the glass with PET-MAD, 6 runs (106 atoms): 2,208 to 2,354 s each on 4 vCPUs (AMD EPYC).", "r²SCAN relaxation of the glass in our DFT code, 6 runs (106 atoms): 88 to 335 s each on 16 vCPUs (AMD EPYC, Intel Xeon).", "levels of the glass in our DFT code, once with HSE06 and twice with dielectric-dependent PBE0, 6 runs (106 atoms): 229 to 548 s each on 16 vCPUs (AMD EPYC, Intel Xeon).", "melt and quench of the insulator on the channel with PET-MAD, 10 runs (238 atoms): 615 to 1,277 s each on 16 vCPUs (AMD EPYC, Intel Xeon).", "r²SCAN relaxation of the stack in our DFT code, 10 runs (238 atoms): 431 to 887 s each on 16 vCPUs (Intel Xeon)."]}